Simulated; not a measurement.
{"formula": "TlMnPuBr6", "space_group": "P-31c", "property": "effective masses", "method": {"name": "r²SCAN+U+rVV10 without spin–orbit coupling or phonons, as the bare bands' conductivity masses, averaged over each edge's carriers at 300 K", "program": "The DFT code and BoltzTraP2 26.3.1"}, "notes": ["A carrier's mass is the harmonic mean over directions.", "The distance to the next band is the least at one k-point, among the states within 0.1 eV of the edge.", "The masses are averaged over magnetic domains.", "A density-of-states mass is that of one band with both spins which would hold as many carriers.", "The moments are held in their order, which a real crystal may have lost at 300 K. Another order, even of nearly the same energy, can halve or double a heavy mass.", "Values are capped at 50 mₑ. A heavier mass is only rough, and the interpolation's noise can make it far too light.", "These masses can depend strongly on the U, and with the same U two codes differed by a quarter in one of our tests. Real carriers in such a crystal may hop as small polarons, which are left out.", "In reality an actinide's 5f bands are much changed by spin–orbit coupling and by correlation, which are left out, so the figures for any edge that is made of them are only a rough guide.", "The remaining notes are on the crystal's structure and ground state.", "A partly filled 5f shell has several states in r²SCAN, and a calculation can end in one that is up to 0.1 eV per atom above the lowest, with another gap and another ranking of the magnetic orders.", "r²SCAN puts the filled 5f levels of plutonium too high and the empty ones too low, so the real gap may be much wider than r²SCAN's, as it was by 1.5 to 2 eV in our tests of three dioxides.", "With spin–orbit coupling a gap in r²SCAN+U+rVV10 is usually too narrow, so it needn't be nearer the real one than the gap without.", "r²SCAN+U+rVV10 can choose the wrong magnetic order, or give one to a crystal that really has none."], "caution": "Some of these results are doubtful; see the notes after them.", "structure": {"cell": {"a": 7.229, "c": 13.74}, "sites": [["Tl", "2b", 0, 0, 0], ["Mn", "2c", "1/3", "2/3", 0.25], ["Pu", "2d", "2/3", "1/3", 0.25], ["Br", "12i", 0.0186, 0.3795, 0.1342]], "relaxed_in": "r²SCAN+U+rVV10 (U = 1.7 eV on Mn)", "starting_structure": "a calculated one from the Alexandria database"}, "values": {"electron_mass_mₑ": "over 50", "electron_masses_by_direction_mₑ": {"in the ab plane": "over 50", "along c": "over 50"}, "electron_density_of_states_mass_mₑ": 14, "effective_density_of_conduction_states_at_300_K_per_cm3": 1.3e+21, "conduction_bottom_at": "M", "distance_to_the_next_conduction_band_of_its_spin_eV": 0.0, "distance_to_the_conduction_bottom_of_the_other_spin_eV": 1.68, "hole_mass_mₑ": "over 50", "hole_masses_by_direction_mₑ": {"in the ab plane": "over 50", "along c": "over 50"}, "hole_density_of_states_mass_mₑ": 23, "effective_density_of_valence_states_at_300_K_per_cm3": 2.7e+21, "valence_top_at": "M", "distance_to_the_next_valence_band_of_its_spin_eV": 0.0, "distance_to_the_valence_top_of_the_other_spin_eV": 0.68}, "ground_state": {"method": "r²SCAN+U+rVV10", "program": "dft", "energy_above_hull_meV_per_atom": 57, "magnetic_order": "ferrimagnetic"}, "notes_on_the_results": {"notes": ["Electrons, whose edge lies at M: 52 mₑ in the ab plane and 110 along c, with a harmonic mean of 63. Their density-of-states mass, that of one band with both spins which would hold as many carriers as all their valleys do, is 14.0 mₑ. At the edge's own wavevector, the next band of its spin lies 0.03 eV higher. Among the states within 0.1 eV of the edge, that vertical distance falls to zero. The other spin's edge lies about 1.68 eV higher.", "The valence band comes within 0.02 eV of its top at M too.", "Holes, whose edge lies at M: 850 mₑ in the ab plane and 1200 along c, with a harmonic mean of 940. Their band comes within 0.02 eV of that edge at M, where the gap counts as direct. Their density-of-states mass, that of one band with both spins which would hold as many carriers as all their valleys do, is 22.9 mₑ. Two bands of one spin meet at the edge, to within 5 meV. The other spin's edge lies about 0.68 eV lower.", "HSE06 puts the valence top at H, so the holes' masses may differ from these.", "The gap of these bands, 1.10 eV, is well under HSE06's, 3.08, so their edges may be other states than the real ones, or have other shapes.", "The interpolation failed our checks on a uniform k-mesh of 108 points, so these masses are from one of 256, with any finer points near the band edges.", "The remaining notes are on the crystal's structure and ground state.", "The ground state's moments on plutonium are the spins alone, without the orbital moments that spin–orbit coupling brings. The real moments on plutonium, and their order, may be quite different, or they may vanish.", "A distortion to a lower symmetry strains the crystal by up to 0.6% and shifts atoms by up to 0.03 Å, which is averaged out in the structure that is given."], "on_the_method": {"known_error": "We have no test on magnets or on bands as narrow as its electrons' and holes', whose masses depend strongly on the functional and the U, and whose real carriers often hop as small polarons."}}, "run_times": {"this_property": ["r²SCAN+U+rVV10 single point with band energies, 8 runs (18 atoms, 75 k-points, spin-polarised): from 65 s (bands at 40 k-points) to 8.3 min (bands at 320 k-points) on 16 vCPUs, summing to 39 min.", "BoltzTraP2, band interpolation and Boltzmann transport, 2 runs (18 atoms, 10 bands): 4 s (132 irreducible k-points) and 5 s (34 irreducible k-points) on 4 vCPUs (AMD EPYC).", "Together these used 10 vCPU-hours."]}}